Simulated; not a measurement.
{"formula": "Cs6ZnFeO5", "space_group": "Cm", "property": "Bader charges", "method": {"name": "r²SCAN+U+rVV10 (U = 2.5 eV on Fe), with Bader's analysis of the density", "program": "our DFT code", "known_error": "In our tests on over 100 crystals, our DFT code's and VASP's mean charges of an element differed by 0.01 e in the median, and by about 0.3 e at most, in perchlorates, where our DFT code's match a calculation with all the electrons."}, "notes": ["A Bader charge is not an oxidation state: in a salt it's usually smaller, and in an alloy it also counts how the atoms share the space.", "Our own script averages the atoms' charges, and gives any maximum of the density on a bond between two like atoms of a non-metal or metalloid to those atoms.", "The remaining notes are on the crystal's structure and ground state.", "In our tests on oxides, the gap in r²SCAN with a U missed measured ones by 0.5 eV on average, and was about as often too wide as too narrow.", "r²SCAN+U+rVV10 can choose the wrong magnetic order, or give one to a crystal that really has none."], "caution": "The crystal's structure or ground state is in some doubt; see the notes after the results.", "values": {"mean_charges_e": {"Cs": 0.78, "Zn": 1.07, "Fe": 1.14, "O": -1.37}, "mean_basin_volumes_Å3": {"Cs": 34.0, "Zn": 15.5, "Fe": 17.2, "O": 17.8}}, "structure": {"cell": {"a": 7.392, "b": 12.234, "c": 7.233, "beta": 95.4}, "sites": [["Cs", "2a", 0, 0, 0], ["Cs", "2a", 0.294, 0, 0.628], ["Cs", "4b", 0.1308, 0.2584, 0.3187], ["Cs", "4b", 0.1409, 0.2883, 0.8185], ["Zn", "2a", 0.436, 0, 0.1439], ["Fe", "2a", 0.8298, 0, 0.5105], ["O", "2a", 0.6008, 0, 0.3657], ["O", "4b", 0.3429, 0.1322, 0.0439], ["O", "4b", 0.4401, 0.3694, 0.5929]], "relaxed_in": "r²SCAN+U+rVV10 (U = 2.5 eV on Fe)", "starting_structure": "a calculated one from the Open Quantum Materials Database"}, "ground_state": {"method": "r²SCAN+U+rVV10", "program": "our DFT code", "energy_above_hull_meV_per_atom": 8, "magnetic_order": "antiferromagnetic", "kind_of_order_is_decided_in_this_method": false}, "notes_on_the_results": {"notes": ["The remaining notes are on the crystal's structure and ground state.", "The magnetic order is undecided, since the lowest states are too close to rank with confidence. The spins lie 7.1 Å or more apart and hardly couple, so they would be paramagnetic at all but the lowest temperatures.", "The gap depends on the order: in r²SCAN+U+rVV10 and on the same k-points, another state, with a net moment of 4.0 μB per formula unit, has a gap that is 0.14 eV narrower."]}, "run_times": {"this_property": ["Our DFT code, r²SCAN+U+rVV10 single point with Bader charges (26 atoms, 64 k-points, spin-polarised): 2.2 min on 16 vCPUs (Intel Xeon)."]}}